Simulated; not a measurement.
{"formula": "LiRuF5", "space_group": "C2/c", "property": "Mössbauer parameters", "of": {"nucleus": "99Ru"}, "method": {"name": "r²SCAN", "program": "dft", "known_error": "In our tests its isomer shifts missed 11 measured ones by 0.06 mm/s on average, of a range of 1.9."}, "notes": ["The parameters are for atoms at rest. Velocities are for the γ ray of 89.4 keV. The coupling is eQVzz, for the excited level's tabulated quadrupole moment Q of +231 mb (Stone, IAEA, INDC(NDS)-0833, 2021).", "The hyperfine field rests on the calculated magnetic order, leaves out its orbital and dipolar parts, which can be as large, and isn't given as a value. In our tests on two oxides, with parallel spins, it was 0.9 and 2.9 times the measured one.", "The isomer shift is against Ru metal, from the density at the nucleus by a straight line that is fitted to the measured shifts of 11 sites. Four of those are complex ions, which we calculated in salts of our own choice. We haven't compared this nucleus's calculated couplings with measured ones.", "The gradients are those of the magnetic state, whose order, uneven filling of the orbitals or slight distortion can give a site a gradient or an asymmetry that the structure's symmetry forbids.", "The gradient at Ru depends on how its open d shell is filled, which spin–orbit coupling, left out here, can change. In our tests on four salts of Fe with nearly degenerate d orbitals, the splittings were mostly 1.6 to 3 times too large.", "The remaining notes are on the crystal's structure and ground state.", "r²SCAN can choose the wrong magnetic order, or give one to a crystal that really has none."], "caution": "The crystal's structure or ground state is in some doubt; see the notes after the results.", "values": {"sites": {"Ru": {"isomer_shift_mm_per_s": -0.36, "quadrupole_coupling_mm_per_s": -1.25, "Vzz_1e21_V_per_m2": -16.1, "asymmetry": 0.79, "Vzz_axis": "towards a neighbouring F", "contact_hyperfine_field_T": null}}}, "structure": {"cell": {"a": 8.319, "b": 6.483, "c": 7.441, "beta": 116.84}, "sites": [["Li", "4e", 0, 0.4691, 0.25], ["Ru", "4a", 0, 0, 0], ["F", "4e", 0, 0.8958, 0.25], ["F", "8f", 0.0331, 0.288, 0.4593], ["F", "8f", 0.2518, 0.4578, 0.8623]], "relaxed_in": "r²SCAN", "starting_structure": "a calculated one from the Alexandria database"}, "ground_state": {"method": "r²SCAN", "program": "dft", "energy_above_hull_meV_per_atom": 22, "magnetic_order": "antiferromagnetic"}, "notes_on_the_results": {"notes": ["At Ru the calculation gives a contact hyperfine field of size 41.5 T.", "By Löwdin's projections, Ru's d orbitals hold 5.84 electrons, and dxy + dx²−y² − (dxz + dyz)/2 − dz² is −0.39, with z along the axis of Vzz. These counts move charge from anions to cations, so they compare only between sites with like neighbours, and to about 0.03 electron. A positive imbalance makes Vzz more positive, but uneven p orbitals, which aren't counted, often outweigh it.", "The remaining notes are on the crystal's structure and ground state.", "Without a U, the gap in r²SCAN of a compound with moments on an open d shell can be several times too narrow.", "The ground state leaves out spin–orbit coupling, which is strong on Ru, and can change or remove the moments, and with them the order and any gap."]}, "run_times": {"this_property": ["r²SCAN single point with electric field gradients (14 atoms, 245 k-points, spin-polarised): 16 s on 16 vCPUs (AMD EPYC).", "r²SCAN single point (14 atoms, 245 k-points, spin-polarised): 50 s on 16 vCPUs (Intel Xeon).", "Together these used 18 vCPU-minutes."]}}